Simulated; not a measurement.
{"formula": "Cs2EuI2Cl2", "space_group": "I4/mmm", "property": "band gap", "method": {"name": "HSE06, without phonons or spin–orbit coupling, but for the values that name the coupling", "program": "our DFT code", "known_error": "In our tests on three rock-salt chalcogenides of divalent europium, HSE06's gap was 1 to 1.5 eV narrower than the measured one, and we have no test on its other compounds."}, "notes": ["With divalent europium this gap depends on the code: VASP's is usually about 0.3 eV narrower than our DFT code's.", "That is with the moments along c, and is only an estimate, since a magnet's band edges may be other states in the two methods.", "The remaining notes are on the crystal's structure and ground state.", "r²SCAN can make the volume of a compound of divalent Eu 5% too small.", "r²SCAN puts europium's filled 4f states too high, so the real gap may be much wider than r²SCAN's.", "r²SCAN+rVV10 can choose the wrong magnetic order, or give one to a crystal that really has none."], "caution": "The crystal's structure or ground state is in some doubt; see the notes after the results.", "structure": {"cell": {"a": 5.589, "c": 19.017}, "sites": [["Cs", "4e", 0, 0, 0.3686], ["Eu", "2a", 0, 0, 0], ["I", "4e", 0, 0, 0.1688], ["Cl", "4c", 0, 0.5, 0]], "relaxed_in": "r²SCAN+rVV10", "starting_structure": "a guess, made by putting other elements into another crystal's structure, and relaxing or resizing it with learned potentials"}, "values": {"band_gap_eV": 3.39, "gap_type": "direct", "valence_top_at": "Γ", "conduction_bottom_at": "Γ", "least_direct_gap_eV": 3.39, "band_gap_with_spin_orbit_eV": 3.07}, "ground_state": {"method": "r²SCAN+rVV10", "program": "our DFT code", "energy_above_hull_meV_per_atom": 19, "band_gap_eV": 1.25, "band_gap_with_spin_orbit_eV": 0.93, "magnetic_order": "ferromagnetic", "kind_of_order_is_decided_in_this_method": false}, "notes_on_the_results": {"notes": ["Both edges belong to the majority spin.", "The gap with spin–orbit coupling is HSE06's, less the 0.32 eV that the coupling takes from the gap in r²SCAN+rVV10 on this structure.", "The remaining notes are on the crystal's structure and ground state.", "The magnetic order is undecided, since the lowest states are too close to rank with confidence."]}, "run_times": {"this_property": ["Our DFT code, HSE06 single point with band energies (7 atoms, 32 k-points, bands at 2 k-points, spin-polarised): 47 s on 16 vCPUs (Intel Xeon)."]}}